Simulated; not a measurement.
{"series": "The cleavage of C54 crystals on (0 0 1)", "what_changes": "the crystal", "about": "These values are gathered from the members' own records, and the series may have further members that aren't given here. A pair of members is compared in the methods that have both. The methods disagree on it if two put it in opposite orders, each by more than any stated margin, and it's otherwise too close to tell if one is within that margin. Signs are counted likewise. A percentage is null where the mean size is within the margin. Agreement between methods doesn't show that they're right.", "quantities": [{"quantity": "the lowest relaxed work of separation, in J/m²", "methods_and_checks": ["The work of separation is the energy to part the crystal at a cut, per unit area, and so is the sum of the two new faces' energies. The rigid one moves the two sides apart with no atom relaxed, and the traction is its slope with the opening. r²SCAN relaxed a member in VASP 6.6.1 (a patched build), and any other functional is a single point on its structures, strained to its own lattice but for HSE06 and r²SCAN+rVV10. The main method missed its check against published measurements, most of them taken from abstracts or at second hand: Griffith's toughness was off by 64% (1.3 MPa√m) at the median of 12 measured planes of metallic crystals, and too low in 9, as plastic flow adds to the real one, and the order was right in 60% of the pairs whose measurements differ by over 30%. The plane of lowest toughness was one that is seen to cleave most readily in 36 of 47 crystals."], "members": [{"member": "TiSi2", "r2SCAN": 4.01, "PBEsol": 4.28, "RPBE": 3.5, "r2SCAN+rVV10": 4.49}, {"member": "TiGe2", "note": "r²SCAN gave no elastic constants, so there is no toughness. Its run crashed, or ran out of time or memory. Atoms over 2 Å below the wider slab's faces moved by up to 1.5 Å, which in a metastable crystal may begin another phase. Part of the gain would then be the crystal's, and grow with the slab's thickness.", "r2SCAN": 3.06, "PBEsol": 3.53, "RPBE": 2.58, "r2SCAN+rVV10": 3.6}], "agreement": {"margin": 0.03, "all methods": {"on_each_member's_sign": {"agree": 2, "disagree": 0}, "on_each_pair's_order": {"agree": 1, "disagree": 0}}, "PBEsol against r2SCAN": {"on_each_member's_sign": {"agree": 2, "disagree": 0}, "on_each_pair's_order": {"agree": 1, "disagree": 0}, "mean_difference": 0.37, "mean_absolute_difference_as_percent_of_the_mean_size": 10.5, "mean_absolute_difference_in_changes_between_members_as_percent_of_their_mean_size": 21.1}, "RPBE against r2SCAN": {"on_each_member's_sign": {"agree": 2, "disagree": 0}, "on_each_pair's_order": {"agree": 1, "disagree": 0}, "mean_difference": -0.495, "mean_absolute_difference_as_percent_of_the_mean_size": 14.0, "mean_absolute_difference_in_changes_between_members_as_percent_of_their_mean_size": 3.2}, "r2SCAN+rVV10 against r2SCAN": {"on_each_member's_sign": {"agree": 2, "disagree": 0}, "on_each_pair's_order": {"agree": 1, "disagree": 0}, "mean_difference": 0.51, "mean_absolute_difference_as_percent_of_the_mean_size": 14.4, "mean_absolute_difference_in_changes_between_members_as_percent_of_their_mean_size": 6.3}}}, {"quantity": "the rigid work of separation, in J/m²", "methods_and_checks": ["The work of separation is the energy to part the crystal at a cut, per unit area, and so is the sum of the two new faces' energies. The rigid one moves the two sides apart with no atom relaxed, and the traction is its slope with the opening. r²SCAN relaxed a member in VASP 6.6.1 (a patched build), and any other functional is a single point on its structures, strained to its own lattice but for HSE06 and r²SCAN+rVV10. The main method missed its check against published measurements, most of them taken from abstracts or at second hand: Griffith's toughness was off by 64% (1.3 MPa√m) at the median of 12 measured planes of metallic crystals, and too low in 9, as plastic flow adds to the real one, and the order was right in 60% of the pairs whose measurements differ by over 30%. The plane of lowest toughness was one that is seen to cleave most readily in 36 of 47 crystals."], "members": [{"member": "TiSi2", "r2SCAN": 4.06, "PBEsol": 4.29, "RPBE": 3.53, "r2SCAN+rVV10": 4.53}, {"member": "TiGe2", "note": "r²SCAN gave no elastic constants, so there is no toughness. Its run crashed, or ran out of time or memory. Atoms over 2 Å below the wider slab's faces moved by up to 1.5 Å, which in a metastable crystal may begin another phase. Part of the gain would then be the crystal's, and grow with the slab's thickness.", "r2SCAN": 3.46, "PBEsol": 3.64, "RPBE": 2.81, "r2SCAN+rVV10": 3.94}], "agreement": {"margin": 0.03, "all methods": {"on_each_member's_sign": {"agree": 2, "disagree": 0}, "on_each_pair's_order": {"agree": 1, "disagree": 0}}, "PBEsol against r2SCAN": {"on_each_member's_sign": {"agree": 2, "disagree": 0}, "on_each_pair's_order": {"agree": 1, "disagree": 0}, "mean_difference": 0.205, "mean_absolute_difference_as_percent_of_the_mean_size": 5.5, "mean_absolute_difference_in_changes_between_members_as_percent_of_their_mean_size": 8.3}, "RPBE against r2SCAN": {"on_each_member's_sign": {"agree": 2, "disagree": 0}, "on_each_pair's_order": {"agree": 1, "disagree": 0}, "mean_difference": -0.59, "mean_absolute_difference_as_percent_of_the_mean_size": 15.7, "mean_absolute_difference_in_changes_between_members_as_percent_of_their_mean_size": 20.0}, "r2SCAN+rVV10 against r2SCAN": {"on_each_member's_sign": {"agree": 2, "disagree": 0}, "on_each_pair's_order": {"agree": 1, "disagree": 0}, "mean_difference": 0.475, "mean_absolute_difference_as_percent_of_the_mean_size": 12.6, "mean_absolute_difference_in_changes_between_members_as_percent_of_their_mean_size": 1.7}}}, {"quantity": "the peak of the rigid traction, in GPa", "methods_and_checks": ["The work of separation is the energy to part the crystal at a cut, per unit area, and so is the sum of the two new faces' energies. The rigid one moves the two sides apart with no atom relaxed, and the traction is its slope with the opening. r²SCAN relaxed a member in VASP 6.6.1 (a patched build), and any other functional is a single point on its structures, strained to its own lattice but for HSE06 and r²SCAN+rVV10. The main method missed its check against published measurements, most of them taken from abstracts or at second hand: Griffith's toughness was off by 64% (1.3 MPa√m) at the median of 12 measured planes of metallic crystals, and too low in 9, as plastic flow adds to the real one, and the order was right in 60% of the pairs whose measurements differ by over 30%. The plane of lowest toughness was one that is seen to cleave most readily in 36 of 47 crystals."], "members": [{"member": "TiSi2", "r2SCAN": 35.7, "PBEsol": 36.6, "RPBE": 32.2, "r2SCAN+rVV10": 36.6}, {"member": "TiGe2", "note": "r²SCAN gave no elastic constants, so there is no toughness. Its run crashed, or ran out of time or memory. Atoms over 2 Å below the wider slab's faces moved by up to 1.5 Å, which in a metastable crystal may begin another phase. Part of the gain would then be the crystal's, and grow with the slab's thickness.", "r2SCAN": 28.4, "PBEsol": 29.2, "RPBE": 24.0, "r2SCAN+rVV10": 29.6}], "agreement": {"margin": 0.3, "all methods": {"on_each_member's_sign": {"agree": 2, "disagree": 0}, "on_each_pair's_order": {"agree": 1, "disagree": 0}}, "PBEsol against r2SCAN": {"on_each_member's_sign": {"agree": 2, "disagree": 0}, "on_each_pair's_order": {"agree": 1, "disagree": 0}, "mean_difference": 0.85, "mean_absolute_difference_as_percent_of_the_mean_size": 2.7, "mean_absolute_difference_in_changes_between_members_as_percent_of_their_mean_size": 1.4}, "RPBE against r2SCAN": {"on_each_member's_sign": {"agree": 2, "disagree": 0}, "on_each_pair's_order": {"agree": 1, "disagree": 0}, "mean_difference": -3.95, "mean_absolute_difference_as_percent_of_the_mean_size": 12.3, "mean_absolute_difference_in_changes_between_members_as_percent_of_their_mean_size": 12.3}, "r2SCAN+rVV10 against r2SCAN": {"on_each_member's_sign": {"agree": 2, "disagree": 0}, "on_each_pair's_order": {"agree": 1, "disagree": 0}, "mean_difference": 1.05, "mean_absolute_difference_as_percent_of_the_mean_size": 3.3, "mean_absolute_difference_in_changes_between_members_as_percent_of_their_mean_size": 4.1}}}]}